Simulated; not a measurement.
{"formula": "Mg3WO6", "space_group": "R-3", "property": "Bader charges", "method": {"name": "r²SCAN, with Bader's analysis of the density", "program": "our DFT code", "known_error": "In our tests on over 100 crystals, our DFT code's and VASP's mean charges of an element differed by 0.01 e in the median, and by about 0.3 e at most, in perchlorates, where our DFT code's match a calculation with all the electrons."}, "notes": ["A Bader charge is not an oxidation state: in a salt it's usually smaller, and in an alloy it also counts how the atoms share the space.", "Our own script averages the atoms' charges, and gives any maximum of the density on a bond between two like atoms of a non-metal or metalloid to those atoms.", "The values leave out spin–orbit coupling.", "The remaining notes are on the crystal's structure and ground state.", "In a wide-gap oxide of Ti, V, Nb, Ta, Mo or W, the gap in r²SCAN is typically 0 to 15% below the measured edge of absorption, by our tests.", "With spin–orbit coupling a gap in r²SCAN is usually too narrow, so it needn't be nearer the real one than the gap without."], "values": {"mean_charges_e": {"Mg": 1.77, "W": 3.18, "O": -1.41}, "mean_basin_volumes_Å3": {"Mg": 4.8, "W": 8.4, "O": 14.3}}, "structure": {"cell": {"a": 8.62, "c": 10.154}, "sites": [["Mg", "18f", 0.0423, 0.2698, 0.2075], ["W", "3a", 0, 0, 0], ["W", "3b", 0, 0, 0.5], ["O", "18f", 0.0211, 0.1862, 0.8859], ["O", "18f", 0.0248, 0.1978, 0.3974]], "relaxed_in": "r²SCAN", "starting_structure": "a calculated one from the Alexandria database"}, "ground_state": {"method": "r²SCAN", "program": "our DFT code", "energy_above_hull_meV_per_atom": 33, "magnetic_order": "none"}, "run_times": {"this_property": ["Our DFT code, r²SCAN single point with Bader charges (20 atoms, 196 k-points): 8 s on 16 vCPUs (AMD EPYC)."]}}